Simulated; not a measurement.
{"formula": "MnIr4", "space_group": "I4/m", "property": "Mössbauer parameters", "of": {"nucleus": "193Ir"}, "method": {"name": "r²SCAN", "program": "dft", "known_error": "These runs use the DFT code's usual PAW data, as the ground state did."}, "notes": ["The hyperfine field rests on the calculated magnetic order, leaves out its orbital and dipolar parts, which can be as large, and isn't given as a value. It has hardly been tested at this nucleus, and may be several times off.", "Spin–orbit coupling is left out, which can move the gradients at and beside Ir. In our tests it moved some heavy elements' by next to nothing, and Bi's in Bi₂Se₃ by over half.", "The gradients are those of the magnetic state, whose order, uneven filling of the orbitals or slight distortion can give a site a gradient or an asymmetry that the structure's symmetry forbids.", "The line was fitted to shifts from −2.26 to +0.26 mm/s, so one outside that range may be further off.", "The remaining notes are on the crystal's structure and ground state.", "A non-collinear magnetic order, of which none was calculated, may be lower.", "r²SCAN can give a metal moments that are too large, or that the real one lacks, and can choose the wrong order."], "values": {"sites": {"Ir": {"isomer_shift_mm_per_s": 0.31, "quadrupole_splitting_mm_per_s": 0.6, "Vzz_1e21_V_per_m2": 3.75, "asymmetry": 0.53, "Vzz_axis": "at right angles to c", "contact_hyperfine_field_T": null}}}, "structure": {"cell": {"a": 6.044, "c": 3.837}, "sites": [["Mn", "2a", 0, 0, 0], ["Ir", "8h", 0.1986, 0.3976, 0]], "relaxed_in": "r²SCAN", "starting_structure": "a calculated one, made by putting other elements into a structure from the Materials Project or the Crystallography Open Database and relaxing it with the learned potential PET-OMat"}, "ground_state": {"method": "r²SCAN", "program": "dft", "energy_above_hull_meV_per_atom": 17, "magnetic_order": "antiferromagnetic"}, "notes_on_the_results": {"notes": ["The parameters are for atoms at rest. Velocities are for the γ ray of 73 keV. The splitting has the sign of eQVzz, for the ground level's tabulated quadrupole moment Q of +751 mb (Stone, IAEA, INDC(NDS)-0833, 2021).", "At Ir the calculation gives a contact hyperfine field of size 5.0 T.", "By Löwdin's projections in the DFT code, Ir's d orbitals hold 7.92 electrons, and dxy + dx²−y² − (dxz + dyz)/2 − dz² is −0.03, with z along the axis of Vzz. These counts move charge from anions to cations, so they compare only between sites with like neighbours, and to about 0.03 electron. A positive imbalance makes Vzz more positive, but uneven p orbitals, which aren't counted, often outweigh it.", "The isomer shift is against Ir metal, from the density at the nucleus by a straight line that is fitted to the measured shifts of 7 sites. So few sites make the known error itself unsure, and five of them are complex ions, which we calculated in salts of our own choice."]}, "run_times": {"this_property": ["r²SCAN single point with electric field gradients (10 atoms, 2,744 k-points, spin-polarised): 59 s on 16 vCPUs (Intel Xeon).", "r²SCAN single point with electric field gradients on a coarser k-mesh as a check (10 atoms, 1,408 k-points, spin-polarised): 47 s on 16 vCPUs (Intel Xeon).", "r²SCAN single point (10 atoms, 576 k-points, spin-polarised): 37 s on 16 vCPUs (Intel Xeon).", "Together these used 38 vCPU-minutes."]}}